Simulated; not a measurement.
{"formula": "K2Nb3O5Cl7", "space_group": "C2/c", "property": "relaxed structure and formation energy", "method": {"name": "r²SCAN", "program": "dft", "known_error": "On oxides and halides in our tests, it missed measured formation enthalpies by 0.07 eV per atom and volumes by 1% on average. Its competing phases and elements may have used any of our builds. Put on one zero, their energies agreed within 0.13 meV per atom in nine of ten, but about one magnetic run in fifty ended in another state."}, "notes": ["A learned potential took the relaxation's first steps, and DFT finished it. No distortion of lower symmetry was looked for, except any that an order of spins or orbitals brings, so the crystal may be unstable against one.", "The hull is built from a list of measured and predicted phases of these elements, in the same method. Most of those were relaxed by a learned potential and then loosely by DFT, which in a few left the potential's cell as it was.", "In our tests the cohesive energies of 22 transition metals missed by 0.4 eV per atom on average, and a compound carries its elements' errors in proportion.", "A label such as Nb1 counts that element's sites, in the structure's order.", "The formation energy is relative to bcc K, bcc Nb, O₂ molecules and Cl₂ molecules.", "Our list of phases has no other structure of this formula, so none was compared.", "The gap in r²SCAN is typically 20 to 30% too narrow, by our tests."], "values": {"formation_energy_eV_per_atom": -2.315, "energy_above_hull_meV_per_atom": 0, "cohesive_energy_eV_per_atom": 4.92, "band_gap_eV": 2.83, "gap_is_direct": true, "least_direct_gap_eV": 2.83, "density_g_per_cm3": 2.97, "volume_Å3_per_atom": 22.56, "magnetic_order": "none", "dimensions_of_bonding": 3, "is_polar": false, "nearest_neighbours_Å": {"Nb–O": 1.78, "Nb–Cl": 2.4, "K–Cl": 3.21}, "neighbours": {"K": "9 Cl at 3.21 to 3.79 Å [1 more Cl at 4.04 Å]", "Nb1": "4 O (2 at 1.84 and 2 at 2.12 Å, the nearest two 97° apart) and 2 Cl at 2.40 Å [NbO₄Cl₂ octahedron, uneven bonds, angles 84 to 97°]", "Nb2": "3 O (1 at 1.78, 1 at 1.90 and 1 at 1.98 Å) and 3 Cl (1 at 2.41, 1 at 2.43 and 1 at 2.71 Å) [NbO₃Cl₃ octahedron, uneven bonds, angles 75 to 102°]", "O1 and O3": "2 Nb at 1.84 to 1.98 Å (165 to 180° apart)", "O2": "2 Nb at 1.78 and 2.12 Å (154° apart)", "Cl1": "2 Nb at 2.71 Å (132° apart) and 2 K at 3.32 Å", "Cl2": "1 Nb at 2.43 Å and 3 K (1 at 3.21, 1 at 3.28 and 1 at 3.79 Å)", "Cl3": "1 Nb at 2.40 Å and 2 K at 3.33 and 3.51 Å", "Cl4": "1 Nb at 2.41 Å and 3 K (1 at 3.32, 1 at 3.54 and 1 at 3.68 Å)"}, "shortest_distances_of_other_pairs_Å": {"Nb–Nb": 3.79, "K–O": 4.0}, "lowest_mixture_of_other_formulas": [{"formula": "KNbOCl4", "space_group": "Pbca", "share_of_atoms": 0.618, "formation_energy_eV_per_atom": -2.064, "structure_is_by_analogy": true}, {"formula": "Nb3O7Cl", "space_group": "Pnma", "share_of_atoms": 0.324, "formation_energy_eV_per_atom": -2.758, "structure_is_from": "the Materials Project"}, {"formula": "KCl", "space_group": "Fm-3m", "share_of_atoms": 0.059, "formation_energy_eV_per_atom": -2.238, "structure_is_from": "the Materials Project"}], "energy_above_that_mixture_meV_per_atom": -16}, "structure": {"cell": {"a": 16.934, "b": 8.829, "c": 11.14, "beta": 112.94}, "sites": [["K", "8f", 0.2004, 0.0387, 0.3569], ["Nb", "4e", 0, 0.4626, 0.25], ["Nb", "8f", 0.0029, 0.2124, 0.9741], ["O", "4a", 0, 0, 0], ["O", "8f", 0.0026, 0.286, 0.1229], ["O", "8f", 0.0018, 0.3989, 0.875], ["Cl", "4e", 0, 0.9124, 0.25], ["Cl", "8f", 0.1526, 0.2134, 0.6324], ["Cl", "8f", 0.1526, 0.4272, 0.3411], ["Cl", "8f", 0.1573, 0.207, 0.0491]], "relaxed_in": "r²SCAN", "before_relaxation": {"source": "a calculated one from the Materials Project", "space_group": "C2/c", "cell": {"a": 17.089, "b": 8.999, "c": 11.317, "beta": 112.84}, "sites": [["K", "8f", 0.2045, 0.0343, 0.3567], ["Nb", "4e", 0, 0.463, 0.25], ["Nb", "8f", 0.0029, 0.2116, 0.9729], ["O", "4a", 0, 0, 0], ["O", "8f", 0.0023, 0.2866, 0.121], ["O", "8f", 0.0023, 0.3989, 0.8746], ["Cl", "4e", 0, 0.9098, 0.25], ["Cl", "8f", 0.1522, 0.2139, 0.634], ["Cl", "8f", 0.152, 0.4249, 0.3387], ["Cl", "8f", 0.1568, 0.2063, 0.0462]]}}, "notes_on_the_results": {"notes": ["Through its 4 O and 2 Cl, Nb1 shares corners with 4 Nb (Nb–O–Nb 154 to 165°). Through its 3 O and 3 Cl, Nb2 shares corners with 4 Nb (Nb–O/Cl–Nb 132 to 180°). That count leaves out K.", "The relaxed crystal is itself among the listed phases, one from the Materials Project, and the Materials Project or the COD lists a sample in its space group.", "No moments survive from a start with parallel spins.", "The band gap is direct, at Γ."]}, "run_times": {"relaxation_and_ground_state": ["The learned potential PET-MAD, first guess at the structure, which DFT may not use (34 atoms): 23 s on 4 vCPUs (AMD EPYC).", "r²SCAN single point, 2 runs (34 atoms): 13 s (15 k-points, spin-polarised) and 18 s (60 k-points) on 16 vCPUs (AMD EPYC).", "r²SCAN relaxation (34 atoms, 15 k-points, 6 steps): 15 s on 16 vCPUs (AMD EPYC).", "r²SCAN single point with band energies, 2 runs (34 atoms, 15 k-points): 9 s (bands at 11 k-points) and 24 s (bands at 51 k-points) on 16 vCPUs (AMD EPYC).", "Together these used 23 vCPU-minutes."]}}